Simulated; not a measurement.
{"series": "on α-cristobalite SiO₂(101) with 4.9 single silanols per nm²: a precursor of Si binds at O–H and loses OMe as MeOH", "what_changes": "the rest of the precursor", "about": "These values are gathered from the members' own records, and the series may have further members that aren't given here. A pair of members is compared in the methods that have both. The methods disagree on it if two put it in opposite orders, each by more than any stated margin, and it's otherwise too close to tell if one is within that margin. Signs are counted likewise. A percentage is null where the mean size is within the margin. Agreement between methods doesn't show that they're right.", "quantities": [{"quantity": "the barrier from the lowest earlier minimum on the surface to the saddle, in eV", "methods_and_checks": [{"for": ["Si(nPr)(OMe)₃", "SiMe(OMe)₃", "SiPh(OMe)₃"], "about": "Plane-wave PAW DFT on slabs in the DFT code, with no zero-point terms. A learned potential proposed the structures, r²SCAN+rVV10 converged them, and any other method is a single point on those. This sort of step missed our check against measurements. Against 4 measured apparent activation energies, of silanes with silica's OH and of water with Al–CH₃, with zero-point terms added, r²SCAN+rVV10 was off by 0.27 eV on average (31% of their mean size), and too low in 2. On the same structures the error was 0.26 eV (30%) in HSE06-D3(BJ), 0.28 eV (33%) in rev-vdW-DF2, 0.48 eV (56%) in RPBE. Of 5 differences over 0.3 eV between those cases, r²SCAN+rVV10 had the right sign in 3, and was off by 0.45 eV (55%) on average. One reference was measured in supercritical CO₂, and one is our slope through two measured rates. No barrier of a metal precursor, or on a nitride, was checked. As a rough test of energies, one molecule's ligand exchanges in r²SCAN+rVV10 released this share of a whole cycle's measured heat, which includes the film's condensation: 72% for Al₂O₃. RPBE has no dispersion term, so can put a state that dispersion binds, as it does a large adsorbed molecule, far too high. The methods' agreement is therefore also counted without it."}, {"for": ["SiMe₃(OMe)"], "about": "Plane-wave PAW DFT on slabs in the DFT code, with no zero-point terms. A learned potential proposed the structures, r²SCAN+rVV10 converged them, and any other method is a single point on those. This sort of step missed our check against measurements. Against 4 measured apparent activation energies, of silanes with silica's OH and of water with Al–CH₃, with zero-point terms added, r²SCAN+rVV10 was off by 0.27 eV on average (31% of their mean size), and too low in 2. On the same structures the error was 0.26 eV (30%) in HSE06-D3(BJ), 0.28 eV (33%) in rev-vdW-DF2, 0.48 eV (56%) in RPBE. Of 5 differences over 0.3 eV between those cases, r²SCAN+rVV10 had the right sign in 3, and was off by 0.45 eV (55%) on average. One reference was measured in supercritical CO₂, and one is our slope through two measured rates. No barrier of a metal precursor, or on a nitride, was checked. As a rough test of energies, one molecule's ligand exchanges in r²SCAN+rVV10 released this share of a whole cycle's measured heat, which includes the film's condensation: 72% for Al₂O₃. RPBE has no dispersion term, so can put a state that dispersion binds, as it does a large adsorbed molecule, far too high. The methods' agreement is therefore also counted without it. A value “on a cluster” is a hybrid's on the slab, corrected to the named method on a cluster that is cut from it, and so isn't independent of that hybrid's."}], "members": [{"member": "Si(nPr)(OMe)₃", "note": "Its own record lists a doubt.", "r²SCAN+rVV10": 0.98, "HSE06-D3(BJ)": 1.09, "rev-vdW-DF2": 0.99, "RPBE": 1.85, "ωB97M-V": 1.11}, {"member": "SiMe(OMe)₃", "note": "Its own record lists a doubt.", "r²SCAN+rVV10": 1.13, "HSE06-D3(BJ)": 1.24, "rev-vdW-DF2": 1.11, "RPBE": 1.59, "ωB97M-V": 1.32}, {"member": "SiMe₃(OMe)", "r²SCAN+rVV10": 1.3, "CCSD(T) on a cluster": 1.33, "HSE06-D3(BJ)": 1.38, "rev-vdW-DF2": 1.3, "RPBE": 1.57, "ωB97M-V": 1.28}, {"member": "SiPh(OMe)₃", "note": "Its own record lists a doubt.", "r²SCAN+rVV10": 1.13, "HSE06-D3(BJ)": 1.26, "rev-vdW-DF2": 1.11, "RPBE": 1.55, "ωB97M-V": 1.34}], "agreement": {"margin": 0.03, "all methods but RPBE and CCSD(T) on a cluster": {"on_each_member's_sign": {"agree": 4, "disagree": 0}, "on_each_pair's_order": {"agree": 3, "disagree": 2, "too_close_to_tell": 1}}, "all methods": {"on_each_member's_sign": {"agree": 4, "disagree": 0}, "on_each_pair's_order": {"agree": 0, "disagree": 5, "too_close_to_tell": 1}}, "HSE06-D3(BJ) against r²SCAN+rVV10": {"on_each_member's_sign": {"agree": 4, "disagree": 0}, "on_each_pair's_order": {"agree": 5, "disagree": 0, "too_close_to_tell": 1}, "mean_difference": 0.108, "mean_absolute_difference_as_percent_of_the_mean_size": 9.5, "mean_absolute_difference_in_changes_between_members_as_percent_of_their_mean_size": 15.6}, "rev-vdW-DF2 against r²SCAN+rVV10": {"on_each_member's_sign": {"agree": 4, "disagree": 0}, "on_each_pair's_order": {"agree": 5, "disagree": 0, "too_close_to_tell": 1}, "mean_difference": -0.0075, "mean_absolute_difference_as_percent_of_the_mean_size": 1.1, "mean_absolute_difference_in_changes_between_members_as_percent_of_their_mean_size": 11.5}, "ωB97M-V against r²SCAN+rVV10": {"on_each_member's_sign": {"agree": 4, "disagree": 0}, "on_each_pair's_order": {"agree": 3, "disagree": 2, "too_close_to_tell": 1}, "mean_difference": 0.128, "mean_absolute_difference_as_percent_of_the_mean_size": 12.1, "mean_absolute_difference_in_changes_between_members_as_percent_of_their_mean_size": 78.1}, "RPBE against r²SCAN+rVV10": {"on_each_member's_sign": {"agree": 4, "disagree": 0}, "on_each_pair's_order": {"agree": 0, "disagree": 3, "too_close_to_tell": 3}, "mean_difference": 0.505, "mean_absolute_difference_as_percent_of_the_mean_size": 44.5, "mean_absolute_difference_in_changes_between_members_as_percent_of_their_mean_size": 191.7}}}, {"quantity": "the largest rise on the whole way from the reactants to the products, any desorption included, in eV", "methods_and_checks": [{"for": ["Si(nPr)(OMe)₃", "SiMe(OMe)₃", "SiPh(OMe)₃"], "about": "Plane-wave PAW DFT on slabs in the DFT code, with no zero-point terms. A learned potential proposed the structures, r²SCAN+rVV10 converged them, and any other method is a single point on those. This sort of step missed our check against measurements. Against 4 measured apparent activation energies, of silanes with silica's OH and of water with Al–CH₃, with zero-point terms added, r²SCAN+rVV10 was off by 0.27 eV on average (31% of their mean size), and too low in 2. On the same structures the error was 0.26 eV (30%) in HSE06-D3(BJ), 0.28 eV (33%) in rev-vdW-DF2, 0.48 eV (56%) in RPBE. Of 5 differences over 0.3 eV between those cases, r²SCAN+rVV10 had the right sign in 3, and was off by 0.45 eV (55%) on average. One reference was measured in supercritical CO₂, and one is our slope through two measured rates. No barrier of a metal precursor, or on a nitride, was checked. As a rough test of energies, one molecule's ligand exchanges in r²SCAN+rVV10 released this share of a whole cycle's measured heat, which includes the film's condensation: 72% for Al₂O₃. RPBE has no dispersion term, so can put a state that dispersion binds, as it does a large adsorbed molecule, far too high. The methods' agreement is therefore also counted without it."}, {"for": ["SiMe₃(OMe)"], "about": "Plane-wave PAW DFT on slabs in the DFT code, with no zero-point terms. A learned potential proposed the structures, r²SCAN+rVV10 converged them, and any other method is a single point on those. This sort of step missed our check against measurements. Against 4 measured apparent activation energies, of silanes with silica's OH and of water with Al–CH₃, with zero-point terms added, r²SCAN+rVV10 was off by 0.27 eV on average (31% of their mean size), and too low in 2. On the same structures the error was 0.26 eV (30%) in HSE06-D3(BJ), 0.28 eV (33%) in rev-vdW-DF2, 0.48 eV (56%) in RPBE. Of 5 differences over 0.3 eV between those cases, r²SCAN+rVV10 had the right sign in 3, and was off by 0.45 eV (55%) on average. One reference was measured in supercritical CO₂, and one is our slope through two measured rates. No barrier of a metal precursor, or on a nitride, was checked. As a rough test of energies, one molecule's ligand exchanges in r²SCAN+rVV10 released this share of a whole cycle's measured heat, which includes the film's condensation: 72% for Al₂O₃. RPBE has no dispersion term, so can put a state that dispersion binds, as it does a large adsorbed molecule, far too high. The methods' agreement is therefore also counted without it. A value “on a cluster” is a hybrid's on the slab, corrected to the named method on a cluster that is cut from it, and so isn't independent of that hybrid's."}], "members": [{"member": "Si(nPr)(OMe)₃", "note": "Its own record lists a doubt.", "r²SCAN+rVV10": 0.98, "HSE06-D3(BJ)": 1.09, "rev-vdW-DF2": 0.99, "RPBE": 1.85, "ωB97M-V": 1.11}, {"member": "SiMe(OMe)₃", "note": "Its own record lists a doubt.", "r²SCAN+rVV10": 1.13, "HSE06-D3(BJ)": 1.24, "rev-vdW-DF2": 1.11, "RPBE": 1.59, "ωB97M-V": 1.32}, {"member": "SiMe₃(OMe)", "r²SCAN+rVV10": 1.3, "CCSD(T) on a cluster": 1.33, "HSE06-D3(BJ)": 1.38, "rev-vdW-DF2": 1.3, "RPBE": 1.57, "ωB97M-V": 1.28}, {"member": "SiPh(OMe)₃", "note": "Its own record lists a doubt.", "r²SCAN+rVV10": 1.13, "HSE06-D3(BJ)": 1.26, "rev-vdW-DF2": 1.11, "RPBE": 1.6, "ωB97M-V": 1.34}], "agreement": {"margin": 0.03, "all methods but RPBE and CCSD(T) on a cluster": {"on_each_member's_sign": {"agree": 4, "disagree": 0}, "on_each_pair's_order": {"agree": 3, "disagree": 2, "too_close_to_tell": 1}}, "all methods": {"on_each_member's_sign": {"agree": 4, "disagree": 0}, "on_each_pair's_order": {"agree": 0, "disagree": 5, "too_close_to_tell": 1}}, "HSE06-D3(BJ) against r²SCAN+rVV10": {"on_each_member's_sign": {"agree": 4, "disagree": 0}, "on_each_pair's_order": {"agree": 5, "disagree": 0, "too_close_to_tell": 1}, "mean_difference": 0.108, "mean_absolute_difference_as_percent_of_the_mean_size": 9.5, "mean_absolute_difference_in_changes_between_members_as_percent_of_their_mean_size": 15.6}, "rev-vdW-DF2 against r²SCAN+rVV10": {"on_each_member's_sign": {"agree": 4, "disagree": 0}, "on_each_pair's_order": {"agree": 5, "disagree": 0, "too_close_to_tell": 1}, "mean_difference": -0.0075, "mean_absolute_difference_as_percent_of_the_mean_size": 1.1, "mean_absolute_difference_in_changes_between_members_as_percent_of_their_mean_size": 11.5}, "ωB97M-V against r²SCAN+rVV10": {"on_each_member's_sign": {"agree": 4, "disagree": 0}, "on_each_pair's_order": {"agree": 3, "disagree": 2, "too_close_to_tell": 1}, "mean_difference": 0.128, "mean_absolute_difference_as_percent_of_the_mean_size": 12.1, "mean_absolute_difference_in_changes_between_members_as_percent_of_their_mean_size": 78.1}, "RPBE against r²SCAN+rVV10": {"on_each_member's_sign": {"agree": 4, "disagree": 0}, "on_each_pair's_order": {"agree": 0, "disagree": 3, "too_close_to_tell": 3}, "mean_difference": 0.518, "mean_absolute_difference_as_percent_of_the_mean_size": 45.6, "mean_absolute_difference_in_changes_between_members_as_percent_of_their_mean_size": 188.5}}}, {"quantity": "the saddle's energy from the gas, in eV", "methods_and_checks": [{"for": ["Si(nPr)(OMe)₃", "SiMe(OMe)₃", "SiPh(OMe)₃"], "about": "Plane-wave PAW DFT on slabs in the DFT code, with no zero-point terms. A learned potential proposed the structures, r²SCAN+rVV10 converged them, and any other method is a single point on those. This sort of step missed our check against measurements. Against 4 measured apparent activation energies, of silanes with silica's OH and of water with Al–CH₃, with zero-point terms added, r²SCAN+rVV10 was off by 0.27 eV on average (31% of their mean size), and too low in 2. On the same structures the error was 0.26 eV (30%) in HSE06-D3(BJ), 0.28 eV (33%) in rev-vdW-DF2, 0.48 eV (56%) in RPBE. Of 5 differences over 0.3 eV between those cases, r²SCAN+rVV10 had the right sign in 3, and was off by 0.45 eV (55%) on average. One reference was measured in supercritical CO₂, and one is our slope through two measured rates. No barrier of a metal precursor, or on a nitride, was checked. As a rough test of energies, one molecule's ligand exchanges in r²SCAN+rVV10 released this share of a whole cycle's measured heat, which includes the film's condensation: 72% for Al₂O₃. RPBE has no dispersion term, so can put a state that dispersion binds, as it does a large adsorbed molecule, far too high. The methods' agreement is therefore also counted without it."}, {"for": ["SiMe₃(OMe)"], "about": "Plane-wave PAW DFT on slabs in the DFT code, with no zero-point terms. A learned potential proposed the structures, r²SCAN+rVV10 converged them, and any other method is a single point on those. This sort of step missed our check against measurements. Against 4 measured apparent activation energies, of silanes with silica's OH and of water with Al–CH₃, with zero-point terms added, r²SCAN+rVV10 was off by 0.27 eV on average (31% of their mean size), and too low in 2. On the same structures the error was 0.26 eV (30%) in HSE06-D3(BJ), 0.28 eV (33%) in rev-vdW-DF2, 0.48 eV (56%) in RPBE. Of 5 differences over 0.3 eV between those cases, r²SCAN+rVV10 had the right sign in 3, and was off by 0.45 eV (55%) on average. One reference was measured in supercritical CO₂, and one is our slope through two measured rates. No barrier of a metal precursor, or on a nitride, was checked. As a rough test of energies, one molecule's ligand exchanges in r²SCAN+rVV10 released this share of a whole cycle's measured heat, which includes the film's condensation: 72% for Al₂O₃. RPBE has no dispersion term, so can put a state that dispersion binds, as it does a large adsorbed molecule, far too high. The methods' agreement is therefore also counted without it. A value “on a cluster” is a hybrid's on the slab, corrected to the named method on a cluster that is cut from it, and so isn't independent of that hybrid's."}], "members": [{"member": "Si(nPr)(OMe)₃", "note": "Its own record lists a doubt.", "r²SCAN+rVV10": -0.1, "HSE06-D3(BJ)": -0.03, "rev-vdW-DF2": -0.01, "RPBE": 1.77, "ωB97M-V": 0.05}, {"member": "SiMe(OMe)₃", "note": "Its own record lists a doubt.", "r²SCAN+rVV10": 0.05, "HSE06-D3(BJ)": 0.13, "rev-vdW-DF2": 0.14, "RPBE": 1.61, "ωB97M-V": 0.23}, {"member": "SiMe₃(OMe)", "r²SCAN+rVV10": 0.47, "CCSD(T) on a cluster": 0.49, "HSE06-D3(BJ)": 0.49, "rev-vdW-DF2": 0.52, "RPBE": 1.54, "ωB97M-V": 0.45}, {"member": "SiPh(OMe)₃", "note": "Its own record lists a doubt.", "r²SCAN+rVV10": -0.04, "HSE06-D3(BJ)": 0.0, "rev-vdW-DF2": 0.04, "RPBE": 1.6, "ωB97M-V": 0.13}], "agreement": {"margin": 0.03, "all methods but RPBE and CCSD(T) on a cluster": {"on_each_member's_sign": {"agree": 2, "disagree": 2}, "on_each_pair's_order": {"agree": 5, "disagree": 0, "too_close_to_tell": 1}}, "all methods": {"on_each_member's_sign": {"agree": 2, "disagree": 2}, "on_each_pair's_order": {"agree": 0, "disagree": 5, "too_close_to_tell": 1}}, "HSE06-D3(BJ) against r²SCAN+rVV10": {"on_each_member's_sign": {"agree": 2, "disagree": 0, "too_close_to_tell": 2}, "on_each_pair's_order": {"agree": 5, "disagree": 0, "too_close_to_tell": 1}, "mean_difference": 0.0525, "mean_absolute_difference_as_percent_of_the_mean_size": 31.8, "mean_absolute_difference_in_changes_between_members_as_percent_of_their_mean_size": 11.7}, "rev-vdW-DF2 against r²SCAN+rVV10": {"on_each_member's_sign": {"agree": 2, "disagree": 1, "too_close_to_tell": 1}, "on_each_pair's_order": {"agree": 6, "disagree": 0}, "mean_difference": 0.0775, "mean_absolute_difference_as_percent_of_the_mean_size": 47.0, "mean_absolute_difference_in_changes_between_members_as_percent_of_their_mean_size": 7.2}, "ωB97M-V against r²SCAN+rVV10": {"on_each_member's_sign": {"agree": 2, "disagree": 2}, "on_each_pair's_order": {"agree": 6, "disagree": 0}, "mean_difference": 0.12, "mean_absolute_difference_as_percent_of_the_mean_size": 78.8, "mean_absolute_difference_in_changes_between_members_as_percent_of_their_mean_size": 34.4}, "RPBE against r²SCAN+rVV10": {"on_each_member's_sign": {"agree": 2, "disagree": 2}, "on_each_pair's_order": {"agree": 0, "disagree": 5, "too_close_to_tell": 1}, "mean_difference": 1.54, "mean_absolute_difference_as_percent_of_the_mean_size": 930.3, "mean_absolute_difference_in_changes_between_members_as_percent_of_their_mean_size": 137.8}}}, {"quantity": "the adsorption energy, in eV", "methods_and_checks": [{"for": ["Si(nPr)(OMe)₃", "SiMe(OMe)₃", "SiPh(OMe)₃"], "about": "Plane-wave PAW DFT on slabs in the DFT code, with no zero-point terms. A learned potential proposed the structures, r²SCAN+rVV10 converged them, and any other method is a single point on those. This sort of step missed our check against measurements. Against 4 measured apparent activation energies, of silanes with silica's OH and of water with Al–CH₃, with zero-point terms added, r²SCAN+rVV10 was off by 0.27 eV on average (31% of their mean size), and too low in 2. On the same structures the error was 0.26 eV (30%) in HSE06-D3(BJ), 0.28 eV (33%) in rev-vdW-DF2, 0.48 eV (56%) in RPBE. Of 5 differences over 0.3 eV between those cases, r²SCAN+rVV10 had the right sign in 3, and was off by 0.45 eV (55%) on average. One reference was measured in supercritical CO₂, and one is our slope through two measured rates. No barrier of a metal precursor, or on a nitride, was checked. As a rough test of energies, one molecule's ligand exchanges in r²SCAN+rVV10 released this share of a whole cycle's measured heat, which includes the film's condensation: 72% for Al₂O₃. RPBE has no dispersion term, so can put a state that dispersion binds, as it does a large adsorbed molecule, far too high. The methods' agreement is therefore also counted without it."}, {"for": ["SiMe₃(OMe)"], "about": "Plane-wave PAW DFT on slabs in the DFT code, with no zero-point terms. A learned potential proposed the structures, r²SCAN+rVV10 converged them, and any other method is a single point on those. This sort of step missed our check against measurements. Against 4 measured apparent activation energies, of silanes with silica's OH and of water with Al–CH₃, with zero-point terms added, r²SCAN+rVV10 was off by 0.27 eV on average (31% of their mean size), and too low in 2. On the same structures the error was 0.26 eV (30%) in HSE06-D3(BJ), 0.28 eV (33%) in rev-vdW-DF2, 0.48 eV (56%) in RPBE. Of 5 differences over 0.3 eV between those cases, r²SCAN+rVV10 had the right sign in 3, and was off by 0.45 eV (55%) on average. One reference was measured in supercritical CO₂, and one is our slope through two measured rates. No barrier of a metal precursor, or on a nitride, was checked. As a rough test of energies, one molecule's ligand exchanges in r²SCAN+rVV10 released this share of a whole cycle's measured heat, which includes the film's condensation: 72% for Al₂O₃. RPBE has no dispersion term, so can put a state that dispersion binds, as it does a large adsorbed molecule, far too high. The methods' agreement is therefore also counted without it. A value “on a cluster” is a hybrid's on the slab, corrected to the named method on a cluster that is cut from it, and so isn't independent of that hybrid's."}], "members": [{"member": "Si(nPr)(OMe)₃", "note": "Its own record lists a doubt.", "r²SCAN+rVV10": -1.08, "HSE06-D3(BJ)": -1.12, "rev-vdW-DF2": -1.0, "RPBE": -0.08, "ωB97M-V": -1.06}, {"member": "SiMe(OMe)₃", "note": "Its own record lists a doubt.", "r²SCAN+rVV10": -1.08, "HSE06-D3(BJ)": -1.11, "rev-vdW-DF2": -0.97, "RPBE": 0.02, "ωB97M-V": -1.08}, {"member": "SiMe₃(OMe)", "r²SCAN+rVV10": -0.83, "CCSD(T) on a cluster": -0.84, "HSE06-D3(BJ)": -0.9, "rev-vdW-DF2": -0.79, "RPBE": -0.03, "ωB97M-V": -0.84}, {"member": "SiPh(OMe)₃", "note": "Its own record lists a doubt.", "r²SCAN+rVV10": -1.18, "HSE06-D3(BJ)": -1.26, "rev-vdW-DF2": -1.07, "RPBE": 0.05, "ωB97M-V": -1.21}], "agreement": {"margin": 0.03, "all methods but RPBE and CCSD(T) on a cluster": {"on_each_member's_sign": {"agree": 4, "disagree": 0}, "on_each_pair's_order": {"agree": 5, "disagree": 0, "too_close_to_tell": 1}}, "all methods": {"on_each_member's_sign": {"agree": 1, "disagree": 1, "too_close_to_tell": 2}, "on_each_pair's_order": {"agree": 1, "disagree": 3, "too_close_to_tell": 2}}, "HSE06-D3(BJ) against r²SCAN+rVV10": {"on_each_member's_sign": {"agree": 4, "disagree": 0}, "on_each_pair's_order": {"agree": 5, "disagree": 0, "too_close_to_tell": 1}, "mean_difference": -0.055, "mean_absolute_difference_as_percent_of_the_mean_size": 5.3, "mean_absolute_difference_in_changes_between_members_as_percent_of_their_mean_size": 17.1}, "rev-vdW-DF2 against r²SCAN+rVV10": {"on_each_member's_sign": {"agree": 4, "disagree": 0}, "on_each_pair's_order": {"agree": 5, "disagree": 0, "too_close_to_tell": 1}, "mean_difference": 0.085, "mean_absolute_difference_as_percent_of_the_mean_size": 8.2, "mean_absolute_difference_in_changes_between_members_as_percent_of_their_mean_size": 22.9}, "ωB97M-V against r²SCAN+rVV10": {"on_each_member's_sign": {"agree": 4, "disagree": 0}, "on_each_pair's_order": {"agree": 5, "disagree": 0, "too_close_to_tell": 1}, "mean_difference": -0.005, "mean_absolute_difference_as_percent_of_the_mean_size": 1.4, "mean_absolute_difference_in_changes_between_members_as_percent_of_their_mean_size": 15.2}, "RPBE against r²SCAN+rVV10": {"on_each_member's_sign": {"agree": 1, "disagree": 1, "too_close_to_tell": 2}, "on_each_pair's_order": {"agree": 1, "disagree": 3, "too_close_to_tell": 2}, "mean_difference": 1.03, "mean_absolute_difference_as_percent_of_the_mean_size": 99.0, "mean_absolute_difference_in_changes_between_members_as_percent_of_their_mean_size": 132.4}}}, {"quantity": "the reaction energy, in eV", "methods_and_checks": [{"for": ["Si(nPr)(OMe)₃", "SiMe(OMe)₃", "SiPh(OMe)₃"], "about": "Plane-wave PAW DFT on slabs in the DFT code, with no zero-point terms. A learned potential proposed the structures, r²SCAN+rVV10 converged them, and any other method is a single point on those. This sort of step missed our check against measurements. Against 4 measured apparent activation energies, of silanes with silica's OH and of water with Al–CH₃, with zero-point terms added, r²SCAN+rVV10 was off by 0.27 eV on average (31% of their mean size), and too low in 2. On the same structures the error was 0.26 eV (30%) in HSE06-D3(BJ), 0.28 eV (33%) in rev-vdW-DF2, 0.48 eV (56%) in RPBE. Of 5 differences over 0.3 eV between those cases, r²SCAN+rVV10 had the right sign in 3, and was off by 0.45 eV (55%) on average. One reference was measured in supercritical CO₂, and one is our slope through two measured rates. No barrier of a metal precursor, or on a nitride, was checked. As a rough test of energies, one molecule's ligand exchanges in r²SCAN+rVV10 released this share of a whole cycle's measured heat, which includes the film's condensation: 72% for Al₂O₃. RPBE has no dispersion term, so can put a state that dispersion binds, as it does a large adsorbed molecule, far too high. The methods' agreement is therefore also counted without it."}, {"for": ["SiMe₃(OMe)"], "about": "Plane-wave PAW DFT on slabs in the DFT code, with no zero-point terms. A learned potential proposed the structures, r²SCAN+rVV10 converged them, and any other method is a single point on those. This sort of step missed our check against measurements. Against 4 measured apparent activation energies, of silanes with silica's OH and of water with Al–CH₃, with zero-point terms added, r²SCAN+rVV10 was off by 0.27 eV on average (31% of their mean size), and too low in 2. On the same structures the error was 0.26 eV (30%) in HSE06-D3(BJ), 0.28 eV (33%) in rev-vdW-DF2, 0.48 eV (56%) in RPBE. Of 5 differences over 0.3 eV between those cases, r²SCAN+rVV10 had the right sign in 3, and was off by 0.45 eV (55%) on average. One reference was measured in supercritical CO₂, and one is our slope through two measured rates. No barrier of a metal precursor, or on a nitride, was checked. As a rough test of energies, one molecule's ligand exchanges in r²SCAN+rVV10 released this share of a whole cycle's measured heat, which includes the film's condensation: 72% for Al₂O₃. RPBE has no dispersion term, so can put a state that dispersion binds, as it does a large adsorbed molecule, far too high. The methods' agreement is therefore also counted without it. A value “on a cluster” is a hybrid's on the slab, corrected to the named method on a cluster that is cut from it, and so isn't independent of that hybrid's."}], "members": [{"member": "Si(nPr)(OMe)₃", "note": "Its own record lists a doubt. In RPBE another of its products lies lower.", "r²SCAN+rVV10": -0.96, "HSE06-D3(BJ)": -1.07, "rev-vdW-DF2": -0.87, "RPBE": 0.0, "ωB97M-V": -1.0}, {"member": "SiMe(OMe)₃", "note": "Its own record lists a doubt.", "r²SCAN+rVV10": -0.82, "HSE06-D3(BJ)": -0.93, "rev-vdW-DF2": -0.76, "RPBE": -0.24, "ωB97M-V": -0.83}, {"member": "SiMe₃(OMe)", "r²SCAN+rVV10": -0.44, "CCSD(T) on a cluster": -0.49, "HSE06-D3(BJ)": -0.57, "rev-vdW-DF2": -0.4, "RPBE": -0.04, "ωB97M-V": -0.48}, {"member": "SiPh(OMe)₃", "note": "Its own record lists a doubt.", "r²SCAN+rVV10": -0.91, "HSE06-D3(BJ)": -1.06, "rev-vdW-DF2": -0.84, "RPBE": -0.17, "ωB97M-V": -0.94}], "agreement": {"margin": 0.03, "all methods but RPBE and CCSD(T) on a cluster": {"on_each_member's_sign": {"agree": 4, "disagree": 0}, "on_each_pair's_order": {"agree": 5, "disagree": 0, "too_close_to_tell": 1}}, "all methods": {"on_each_member's_sign": {"agree": 3, "disagree": 0, "too_close_to_tell": 1}, "on_each_pair's_order": {"agree": 2, "disagree": 4}}, "HSE06-D3(BJ) against r²SCAN+rVV10": {"on_each_member's_sign": {"agree": 4, "disagree": 0}, "on_each_pair's_order": {"agree": 5, "disagree": 0, "too_close_to_tell": 1}, "mean_difference": -0.125, "mean_absolute_difference_as_percent_of_the_mean_size": 16.0, "mean_absolute_difference_in_changes_between_members_as_percent_of_their_mean_size": 8.5}, "rev-vdW-DF2 against r²SCAN+rVV10": {"on_each_member's_sign": {"agree": 4, "disagree": 0}, "on_each_pair's_order": {"agree": 5, "disagree": 0, "too_close_to_tell": 1}, "mean_difference": 0.065, "mean_absolute_difference_as_percent_of_the_mean_size": 8.3, "mean_absolute_difference_in_changes_between_members_as_percent_of_their_mean_size": 9.7}, "ωB97M-V against r²SCAN+rVV10": {"on_each_member's_sign": {"agree": 4, "disagree": 0}, "on_each_pair's_order": {"agree": 6, "disagree": 0}, "mean_difference": -0.03, "mean_absolute_difference_as_percent_of_the_mean_size": 3.8, "mean_absolute_difference_in_changes_between_members_as_percent_of_their_mean_size": 6.1}, "RPBE against r²SCAN+rVV10": {"on_each_member's_sign": {"agree": 3, "disagree": 0, "too_close_to_tell": 1}, "on_each_pair's_order": {"agree": 2, "disagree": 4}, "mean_difference": 0.67, "mean_absolute_difference_as_percent_of_the_mean_size": 85.6, "mean_absolute_difference_in_changes_between_members_as_percent_of_their_mean_size": 111.5}}}]}